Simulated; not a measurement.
{"formula": "Ag(C6H6N4)(PF6)", "space_group": "P-1", "property": "relaxed structure and formation energy", "method": {"name": "r²SCAN+rVV10", "program": "dft", "known_error": "On molecular and organic crystals with hydrogen in our tests, none with a Hubbard U, it put 14 formation energies 0.1 eV per atom below their measured enthalpies, and made volumes 5% too small, on average. Its competing phases and elements may have used any of our builds. Put on one zero, their energies agreed within 0.13 meV per atom in nine of ten, but about one magnetic run in fifty ended in another state."}, "notes": ["The hull is built from a list of measured and predicted phases of these elements, in the same method. Most of those were relaxed by a learned potential and then loosely by DFT, which in a few left the potential's cell as it was.", "In our tests the cohesive energies of 22 transition metals missed by 0.4 eV per atom on average, and a compound carries its elements' errors in proportion.", "The formation energy leaves out zero-point energy, which matters with so much hydrogen, and in our tests those of compounds rich in N–H bonds lay 0.06 to 0.19 eV per atom below their measured enthalpies.", "An organic compound can lie far above the hull and still keep, since its bonds change only over high barriers.", "A label such as C1 counts that element's sites, in the structure's order.", "The formation energy is relative to fcc Ag, graphite, black P (measured enthalpies usually start from red P or else from white P, which lies higher), N₂ molecules, H₂ molecules and F₂ molecules.", "r²SCAN+rVV10 puts Cu's and Ag's filled d levels too high, so such a compound's gap is typically 0.6 to 1.1 eV too narrow, and can close."], "values": {"formation_energy_eV_per_atom": -0.851, "energy_above_hull_meV_per_atom": 193, "cohesive_energy_eV_per_atom": 4.66, "band_gap_eV": 3.67, "gap_is_direct": false, "least_direct_gap_eV": 3.87, "density_g_per_cm3": 2.54, "volume_Å3_per_atom": 10.53, "magnetic_order": "none", "dimensions_of_bonding": 1, "is_polar": false, "nearest_neighbours_Å": {"N–H": 1.01, "C–H": 1.08, "C–N": 1.33, "C–C": 1.39, "P–F": 1.61, "Ag–N": 2.09}, "neighbours": {"Ag": "2 N at 2.09 Å (180° apart) and 2 F at 2.81 Å [AgN₂F₂, flat, with angles of 83, 97 and 180°]", "C1 and C2": "1 H at 1.08 Å, 1 N at 1.33 to 1.34 Å and 1 C at 1.39 to 1.41 Å (N–C–C 107 to 111°)", "C3": "3 C (1 at 1.39, 1 at 1.41 and 1 at 1.44 Å)", "P": "6 F (2 at 1.61, 2 at 1.62 and 2 at 1.63 Å)", "N1": "1 C at 1.33 Å, 1 N at 1.35 Å (C–N–N 106°) and 1 Ag at 2.09 Å", "N2": "1 H at 1.01 Å, 1 C at 1.34 Å and 1 N at 1.35 Å (C–N–N 112°)", "H1 and H2": "1 C at 1.08 Å", "H3": "1 N at 1.01 Å, facing 1 F at 2.09 Å (N–H···F 156°)", "F1 and F2": "1 P at 1.61 to 1.63 Å", "F3": "1 P at 1.62 Å and 1 Ag at 2.81 Å (P–F–Ag 129°)"}, "shortest_distances_of_other_pairs_Å": {"Ag–C": 3.1}, "lowest_mixture_of_other_formulas": [{"formula": "PNH3F5", "space_group": "P2_1/c", "share_of_atoms": 0.417, "formation_energy_eV_per_atom": -1.989, "structure_is_from": "the Materials Project"}, {"formula": "C", "share_of_atoms": 0.25}, {"formula": "NH4HF2", "space_group": "Pmna", "share_of_atoms": 0.111, "formation_energy_eV_per_atom": -1.183, "structure_is_from": "the Materials Project"}, {"formula": "N2", "space_group": "P4_2/mnm", "share_of_atoms": 0.097, "formation_energy_eV_per_atom": -0.047, "structure_is_from": "the Materials Project"}, {"formula": "NH4F", "space_group": "P-43m", "share_of_atoms": 0.083, "formation_energy_eV_per_atom": -0.962, "structure_is_from": "our own calculations"}, {"formula": "Ag", "share_of_atoms": 0.042}], "energy_above_that_mixture_meV_per_atom": 193}, "measured": ["The calculation began from the structure of COD 4330363 (Tăbăcaru et al., Inorganic Chemistry, 2012, doi:10.1021/ic3011635).", "Measured: volume 11.32 Å³/atom (298 K, diffraction)."], "structure": {"cell": {"a": 5.155, "b": 6.819, "c": 9.073, "alpha": 108.75, "beta": 105.8, "gamma": 111.23}, "sites": [["Ag", "1a", 0, 0, 0], ["C", "2i", 0.2451, 0.6408, 0.9475], ["C", "2i", 0.3592, 0.2087, 0.8004], ["C", "2i", 0.4747, 0.5992, 0.0337], ["P", "1h", 0.5, 0.5, 0.5], ["N", "2i", 0.2692, 0.8414, 0.053], ["N", "2i", 0.4901, 0.0703, 0.7943], ["H", "2i", 0.0658, 0.5367, 0.8156], ["H", "2i", 0.1647, 0.1649, 0.6884], ["H", "2i", 0.4228, 0.913, 0.6944], ["F", "2i", 0.1386, 0.3076, 0.4208], ["F", "2i", 0.4042, 0.6894, 0.4661], ["F", "2i", 0.4873, 0.3979, 0.3093]], "relaxed_in": "r²SCAN+rVV10", "before_relaxation": {"source": "a measured one from the Crystallography Open Database", "space_group": "P-1", "cell": {"a": 5.288, "b": 9.703, "c": 11.656, "alpha": 101.79, "beta": 102.02, "gamma": 105.06}, "sites": [["Ag", "2i", 0.007, 0.2577, 0.7473], ["C", "2i", 0.3032, 0.1245, 0.5548], ["C", "2i", 0.3045, 0.6205, 0.0629], ["C", "2i", 0.4292, 0.9658, 0.6457], ["C", "2i", 0.4359, 0.0216, 0.548], ["C", "2i", 0.439, 0.4573, 0.1447], ["C", "2i", 0.4386, 0.5186, 0.0497], ["P", "1a", 0, 0, 0], ["P", "1g", 0, 0.5, 0.5], ["N", "2i", 0.2145, 0.1323, 0.6567], ["N", "2i", 0.222, 0.6221, 0.166], ["N", "2i", 0.2923, 0.0342, 0.7128], ["N", "2i", 0.3051, 0.5212, 0.2166], ["H", "2i", 0.2572, 0.0166, 0.7861], ["H", "2i", 0.2738, 0.68, 0.0094], ["H", "2i", 0.275, 0.4993, 0.2894], ["H", "2i", 0.2771, 0.181, 0.4983], ["H", "2i", 0.4813, 0.6171, 0.8415], ["H", "2i", 0.4935, 0.108, 0.3362], ["F", "2i", 0.0203, 0.1179, 0.1188], ["F", "2i", 0.0908, 0.385, 0.4159], ["F", "2i", 0.0996, 0.6182, 0.4316], ["F", "2i", 0.1905, 0.9328, 0.0778], ["F", "2i", 0.2562, 0.1093, 0.9821], ["F", "2i", 0.2901, 0.5561, 0.5935]]}}, "notes_on_the_results": {"notes": ["DFT reaches this structure both by itself and after a learned potential has taken the relaxation's first steps. No distortion of lower symmetry was looked for, except any that an order of spins or orbitals brings, so the crystal may be unstable against one.", "Its volume ends 7% smaller than in the measured structure from which it began. The calculation leaves out thermal and zero-point expansion.", "The crystal's relaxation began in space group P-1 with 48 atoms in the primitive cell, and ended within 0.03 Å of a smaller cell in that group.", "Through its 2 N and 2 F, Ag shares corners with 2 P. Through its 6 F, P shares corners with 2 Ag. That count leaves out C.", "The strongest bonds, judged by their lengths, form chains and separate PF₆ groups, and the shortest contact between those is H–F at 2.09 Å. Between atoms other than H it is Ag–F at 2.81 Å.", "The NH₄F in the mixture lies 11 meV per atom below a measured form, which is in space group P6_3mc (COD 2107259).", "No moments survive from a start with parallel spins.", "The band gap is indirect, from the zone-boundary point k = (−0.5, 0.5, 0.5) to the zone-boundary point k = (0.5, 0, 0). The least direct gap lies at a point near k = (0.43, −0.2, 0.1). Here k is in the reciprocal axes of the conventional cell."]}, "run_times": {"relaxation_and_ground_state": ["The learned potential PET-MAD, first guess at the structure, which DFT may not use (48 atoms): 44 s on 4 vCPUs (AMD EPYC).", "r²SCAN+rVV10 single point, 3 runs (spin-polarised): from 10 s (24 atoms, 48 k-points) to 19 s (48 atoms, 24 k-points) on 16 vCPUs (AMD EPYC), summing to 48 s.", "r²SCAN+rVV10 relaxation, 6 runs: from 9 s (24 atoms, 48 k-points, 2 steps) to 42 s (48 atoms, 12 k-points, 10 steps) on 16 vCPUs, summing to 2.5 min.", "r²SCAN+rVV10 single point with band energies, 3 runs (24 atoms, 48 k-points): from 9 s (bands at 59 k-points) to 10 s (bands at 15 k-points) on 16 vCPUs (AMD EPYC), summing to 29 s.", "Together these used 63 vCPU-minutes."]}}